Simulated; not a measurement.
{"formula": "RbUGeO5", "space_group": "C2/c", "property": "Bader charges", "method": {"name": "r²SCAN+U (U = 1 eV on uranium), with Bader's analysis of the density", "program": "our DFT code", "known_error": "In our tests on over 100 crystals, our DFT code's and VASP's mean charges of an element differed by 0.01 e in the median, and by about 0.3 e at most, in perchlorates, where our DFT code's match a calculation with all the electrons."}, "notes": ["Sites are numbered by element in the order of the structure's list, and are given only where an element's atoms differ by 0.05 e or more.", "A Bader charge is not an oxidation state: in a salt it's usually smaller, and in an alloy it also counts how the atoms share the space.", "Our own script averages the atoms' charges, and gives any maximum of the density on a bond between two like atoms of a non-metal or metalloid to those atoms.", "The values leave out spin–orbit coupling.", "The remaining notes are on the crystal's structure and ground state.", "The ground state's moments on uranium are the spins alone, without the orbital moments that spin–orbit coupling brings. The real moments on uranium, and their order, may be quite different, or they may vanish.", "In our tests on UO₂, CeO₂ and CeF₃, the gap in r²SCAN+U was about 1 to 3 eV too narrow (against the measured gaps in Chen and Kaltsoyannis, J. Phys. Chem. C 126, 11426, 2022; Lukens et al., Chemical Science, 2023; and Itoh et al., Journal of Luminescence, 2009).", "With spin–orbit coupling a gap in r²SCAN+U is usually too narrow, so it needn't be nearer the real one than the gap without.", "r²SCAN+U can choose the wrong magnetic order, or give one to a crystal that really has none."], "structure": {"cell": {"a": 7.438, "b": 9.825, "c": 8.009, "beta": 115.47}, "sites": [["Rb", "4e", 0, 0.3344, 0.25], ["U", "4a", 0, 0, 0], ["Ge", "4e", 0, 0.6895, 0.25], ["O", "4e", 0, 0.0593, 0.25], ["O", "8f", 0.0816, 0.2052, 0.617], ["O", "8f", 0.1955, 0.4187, 0.8923]], "relaxed_in": "r²SCAN+U (U = 1 eV on uranium)", "starting_structure": "a calculated one from the Alexandria database"}, "values": {"mean_charges_e": {"Rb": 0.86, "U": 2.92, "Ge": 2.46, "O": -1.25}, "charges_of_unlike_sites_e": {"O1": -1.15, "O2": -1.27, "O3": -1.27}, "mean_basin_volumes_Å3": {"Rb": 24.4, "U": 15.8, "Ge": 8.4, "O": 16.7}}, "ground_state": {"method": "r²SCAN+U", "program": "our DFT code", "energy_above_hull_meV_per_atom": 32, "magnetic_order": "antiferromagnetic"}, "run_times": {"this_property": ["Our DFT code, r²SCAN+U single point with Bader charges (16 atoms, 180 k-points, spin-polarised): 95 s on 16 vCPUs (Intel Xeon)."]}}